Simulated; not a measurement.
{"formula": "Rb3MgNp3S8", "space_group": "C2/m", "property": "magnetic ground state among collinear orders", "method": {"name": "r²SCAN+rVV10", "program": "dft", "known_error": "On compounds of Ce, Yb and the actinides in our tests, it told rightly whether a magnet has a net moment or is an antiferromagnet in 29 of 41, and gave moments to 30 of 43 that have no magnetic order."}, "notes": ["The moments are spins alone, and a site's is that within a sphere whose radius is about 0.4 of its atom's shortest bond.", "A label such as Np1 counts that element's sites, in the structure's order.", "The values with spin–orbit coupling rest on a further run, with no atom moved and the spins started along c. All the others leave it out. A small change in an actinide's spin doesn't show that the coupling matters little.", "The polarisation is averaged over about 0.1 eV.", "A partly filled 5f shell has several states in r²SCAN, and a calculation can end in one that is up to 0.1 eV per atom above the lowest, with another gap and another ranking of the magnetic orders.", "The moments on neptunium are the spins alone, without the orbital moment, which opposes the spin and is usually as large or larger. The real moments on neptunium, and their order, may be quite different, or they may vanish.", "r²SCAN+rVV10 can give a metal moments that are too large, or that the real one lacks, and can choose the wrong order."], "caution": "Some of these results are doubtful; see the notes after them.", "structure": {"cell": {"a": 13.929, "b": 7.992, "c": 9.045, "beta": 121.69}, "sites": [["Rb", "2a", 0, 0, 0], ["Rb", "4e", 0.25, 0.25, 0], ["Mg", "2d", 0, 0.5, 0.5], ["Np", "2c", 0, 0, 0.5], ["Np", "4f", 0.25, 0.25, 0.5], ["S", "4i", 0.2311, 0, 0.693], ["S", "4i", 0.272, 0, 0.3115], ["S", "8j", 0.0183, 0.249, 0.3143]], "relaxed_in": "r²SCAN+rVV10", "starting_structure": "a calculated one from the Alexandria database"}, "values": {"magnetic_order": "ferromagnetic", "kind_of_order_is_decided_in_this_method": false, "net_moment_μB_per_formula_unit": 10.0, "magnetisation_T": 0.27, "site_moments_μB": {"Np1": 3.01, "Np2": 3.28, "S1": -0.06, "S2": -0.05, "S3": -0.06}, "spin_polarisation_at_fermi_level_percent": 100, "whole_band_gap_of_the_insulating_spin_eV": 2.96, "with_spin_orbit": {"sizes_of_spin_moments_μB": {"Np": 3.04}, "net_spin_moment_μB_per_formula_unit": 9.6}, "without_it_on_the_same_k_points": {"sizes_of_spin_moments_μB": {"Np": {"from": 3.01, "to": 3.28}}, "net_spin_moment_μB_per_formula_unit": 10.0}, "list_of_orders": [{"order": "spins opposed in none of the Np2–Np2 pairs at 4.00 Å, none of the Np1–Np2 pairs at 4.01 Å and all of the Np2–Np2 pairs at 8.01 Å", "energy_meV_per_magnetic_atom": -27}, {"order": "spins opposed in none of the Np2–Np2 pairs at 4.00 Å, half of the Np1–Np2 pairs at 4.01 Å and all of the Np2–Np2 pairs at 8.01 Å", "energy_meV_per_magnetic_atom": -14.8}, {"order": "spins opposed in none of the Np2–Np2 pairs at 4.00 Å, all of the Np1–Np2 pairs at 4.01 Å and all of the Np2–Np2 pairs at 8.01 Å", "energy_meV_per_magnetic_atom": -3.1}, {"order": "parallel spins", "energy_meV_per_magnetic_atom": 0}, {"order": "spins opposed in all of the Np2–Np2 pairs at 4.00 Å, half of the Np1–Np2 pairs at 4.01 Å and all of the Np2–Np2 pairs at 8.01 Å", "energy_meV_per_magnetic_atom": 19.8}]}, "ground_state": {"method": "r²SCAN+rVV10", "program": "dft", "energy_above_hull_meV_per_atom": 28}, "notes_on_the_results": {"notes": ["By their coarse meshes of k-points, the list's energies can be several meV off.", "The magnetic order is undecided, since the lowest states are too close to rank with confidence. One of them has a net moment of 4.0 μB per formula unit, and the values are for another.", "This is the lowest state found from ten collinear starts. The list's distances and energies, per Np, are from rougher runs with fewer k-points, on the structure relaxed from parallel spins. With the two compared states relaxed and with the full k-points, the best other state lies 12.4 meV per Np higher. The list leaves out further states, from −3.0 up.", "The rougher runs and the final ones disagree by far more than their k-points explain, so they probably reached different fillings of the orbitals. So the differences from parallel spins in the list aren't couplings of the spins, and the order is in doubt.", "It is a half-metal, with its gap in the minority spin. r²SCAN puts the filled 5f levels of neptunium too high and the empty ones too low, which can close a gap, and then makes its magnetic order and spin polarisation unreliable.", "Spin–orbit coupling takes the ground state's density of states at the Fermi level from 0.22 to 0.36 per eV per atom."]}}